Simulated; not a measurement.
{"formula": "CH6N6O5", "space_group": "P-1", "property": "relaxed structure and formation energy", "method": {"name": "r²SCAN+rVV10", "program": "dft", "known_error": "On molecular and organic crystals with hydrogen in our tests, none with a Hubbard U, it put 14 formation energies 0.1 eV per atom below their measured enthalpies, and made volumes 5% too small, on average. Its competing phases and elements may have used any of our builds. Put on one zero, their energies agreed within 0.13 meV per atom in nine of ten, but about one magnetic run in fifty ended in another state."}, "notes": ["DFT took every step of the relaxation. No distortion of lower symmetry was looked for, except any that an order of spins or orbitals brings, so the crystal may be unstable against one.", "The hull is built from a list of measured and predicted phases of these elements, in the same method. Most of those were relaxed by a learned potential and then loosely by DFT, which in a few left the potential's cell as it was.", "The formation energy leaves out zero-point energy, which matters with so much hydrogen, and in our tests those of compounds rich in N–H bonds lay 0.06 to 0.19 eV per atom below their measured enthalpies.", "The cohesive energy is relative to free atoms, and not to free molecules.", "An organic compound can lie far above the hull and still keep, since its bonds change only over high barriers.", "The groups are judged by their atoms' distances, and leave out bonds to metals.", "A label such as H1 counts that element's sites, in the structure's order.", "The formation energy is relative to graphite, H₂ molecules, O₂ molecules and N₂ molecules.", "In a crystal of molecules, the gap in r²SCAN+rVV10 was typically 35 to 45% narrower than by G₀W₀ in our tests."], "caution": "Some of these results are doubtful; see the notes after them.", "values": {"formation_energy_eV_per_atom": -0.289, "energy_above_hull_meV_per_atom": 491, "cohesive_energy_eV_per_atom": 3.89, "band_gap_eV": 3.5, "gap_is_direct": false, "least_direct_gap_eV": 3.52, "density_g_per_cm3": 1.99, "volume_Å3_per_atom": 8.46, "magnetic_order": "none", "covalent_groups_of_non_metals_per_formula_unit": {"CH6N5O2": 1, "NO3": 1}, "dimensions_of_bonding": 0, "is_polar": false, "nearest_neighbours_Å": {"H–N": 1.01, "O–N": 1.24, "C–N": 1.33, "N–N": 1.34}, "neighbours": {"C": "3 N (1 at 1.33, 1 at 1.34 and 1 at 1.35 Å)", "H1, H2, H3, H4, H5 and H6": "1 N at 1.01 to 1.04 Å, facing 1 O at 1.85 to 1.96 Å (N–H···O 121 to 162°)", "O1, O2, O3, O4 and O5": "1 N at 1.24 to 1.26 Å", "N1": "1 N at 1.34 Å and 1 C at 1.34 Å (N–N–C 118°)", "N2": "2 H at 1.01 and 1.02 Å (120° apart) and 1 C at 1.33 Å", "N3": "2 O at 1.24 Å and 1 N at 1.34 Å", "N4": "3 H (1 at 1.03 and 2 at 1.04 Å) and 1 N at 1.41 Å", "N5": "1 H at 1.02 Å, 1 C at 1.35 Å and 1 N at 1.41 Å (C–N–N 119°)", "N6": "3 O (1 at 1.24, 1 at 1.25 and 1 at 1.26 Å)"}, "lowest_mixture_of_other_formulas": [{"formula": "H2O", "space_group": "R-3", "share_of_atoms": 0.5, "formation_energy_eV_per_atom": -1.067, "structure_is_from": "the Materials Project"}, {"formula": "N2", "space_group": "P4_2/mnm", "share_of_atoms": 0.333, "formation_energy_eV_per_atom": -0.047, "structure_is_from": "the Materials Project"}, {"formula": "CO2", "space_group": "Pa-3", "share_of_atoms": 0.167, "formation_energy_eV_per_atom": -1.384, "structure_is_from": "the Materials Project"}], "energy_above_that_mixture_meV_per_atom": 491}, "measured": ["Measured at an unlisted temperature: a = 7.175 Å, b = 7.202 Å, c = 7.856 Å, α = 66.12°, β = 65.34° and γ = 68.51° (Jin et al., RSC Adv., 2014; COD 7235692). The relaxed volume is 7.0% smaller. In the measured cell, the relaxed fractional coordinates put every atom but H within 0.23 Å of its measured place, and every H within 0.38 Å. A measured place of H is often rough, above all where it was found with X-rays, which hardly see H and put it too near the atom that it is bonded to.", "Measured: volume 9.10 Å³/atom (293 K, diffraction)."], "structure": {"cell": {"a": 7.109, "b": 6.997, "c": 7.79, "alpha": 63.9, "beta": 64.99, "gamma": 66.63}, "sites": [["C", "2i", 0.1077, 0.239, 0.0578], ["H", "2i", 0.0181, 0.3016, 0.8225], ["H", "2i", 0.0838, 0.2441, 0.393], ["H", "2i", 0.293, 0.0212, 0.3733], ["H", "2i", 0.2731, 0.3345, 0.7649], ["H", "2i", 0.3368, 0.2663, 0.3172], ["H", "2i", 0.3665, 0.3459, 0.0065], ["O", "2i", 0.1556, 0.6086, 0.4235], ["O", "2i", 0.224, 0.8094, 0.983], ["O", "2i", 0.318, 0.9854, 0.6654], ["O", "2i", 0.4238, 0.7363, 0.3509], ["O", "2i", 0.47, 0.4834, 0.2377], ["N", "2i", 0.0423, 0.8514, 0.783], ["N", "2i", 0.1254, 0.3193, 0.8642], ["N", "2i", 0.1978, 0.8813, 0.8153], ["N", "2i", 0.2413, 0.1903, 0.3113], ["N", "2i", 0.2637, 0.2491, 0.1072], ["N", "2i", 0.3475, 0.6112, 0.3385]], "relaxed_in": "r²SCAN+rVV10", "before_relaxation": {"source": "a measured one from the Crystallography Open Database", "space_group": "P-1", "cell": {"a": 7.175, "b": 7.202, "c": 7.856, "alpha": 66.12, "beta": 65.34, "gamma": 68.51}, "sites": [["C", "2i", 0.1089, 0.2388, 0.0688], ["H", "2i", 0.0433, 0.3011, 0.8374], ["H", "2i", 0.1183, 0.2615, 0.387], ["H", "2i", 0.2389, 0.0532, 0.3734], ["H", "2i", 0.2408, 0.358, 0.7966], ["H", "2i", 0.3468, 0.2081, 0.3364], ["H", "2i", 0.3623, 0.3069, 0.0344], ["O", "2i", 0.1551, 0.6053, 0.4219], ["O", "2i", 0.2224, 0.8008, 0.9789], ["O", "2i", 0.3247, 0.9643, 0.671], ["O", "2i", 0.405, 0.7604, 0.3306], ["O", "2i", 0.4665, 0.4953, 0.2386], ["N", "2i", 0.0433, 0.8454, 0.7783], ["N", "2i", 0.1339, 0.3073, 0.8788], ["N", "2i", 0.2004, 0.8689, 0.8144], ["N", "2i", 0.2387, 0.1884, 0.3234], ["N", "2i", 0.2576, 0.2558, 0.122], ["N", "2i", 0.3403, 0.6212, 0.3327]]}}, "notes_on_the_results": {"notes": ["Its volume ends 7% smaller than in the measured structure from which it began. The calculation leaves out thermal and zero-point expansion.", "The strongest bonds, judged by their lengths, form separate CH₆O₂N₅ and NO₃ groups, and the shortest contact between those is H–O at 1.85 Å. Between atoms other than H it is O–N at 2.67 Å.", "Started from a learned potential's guess instead, DFT ends with 12 of the 36 atoms over 0.15 Å from the places that are given, by up to 0.67 Å for H, in a cell that is strained by up to 4%. That is 6 meV higher for all 36 atoms together, though on another k-mesh.", "Learned potentials relaxed some other structures of this formula and put them higher, and DFT didn't calculate them, so one may still be lower. The nearest is in space group Pc, and is estimated to lie about 20 meV per atom higher.", "The relaxed crystal is itself among the listed phases, and the Materials Project or the COD lists a sample in its space group.", "No moments survive from a start with parallel spins.", "The band gap is indirect, from a point near k = (0.12, 0.46, 0.42) to a point near k = (0.55, 0.12, 0.23). The least direct gap lies at a point near k = (0.12, 0.41, 0.42). Here k is in the reciprocal axes of the conventional cell."]}, "run_times": {"relaxation_and_ground_state": ["The learned potential PET-MAD, first guess at the structure, which DFT may not use (36 atoms): 47 s on 4 vCPUs (AMD EPYC).", "r²SCAN+rVV10 single point, 2 runs (36 atoms, 36 k-points, spin-polarised): 10 s each on 16 vCPUs (AMD EPYC).", "r²SCAN+rVV10 relaxation, 7 runs (36 atoms): from 7 s (36 k-points, 2 steps) to 20 s (36 k-points, 17 steps) on 16 vCPUs, summing to 96 s.", "r²SCAN+rVV10 single point with band energies, 3 runs (36 atoms, 36 k-points): from 7 s (bands at 30 k-points) to 21 s (bands at 126 k-points) on 16 vCPUs (AMD EPYC), summing to 38 s.", "Together these used 44 vCPU-minutes."]}}